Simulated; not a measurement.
{"formula": "Sc2Se2S", "space_group": "C2/m", "property": "point defect", "of": {"defect": "Mg on Sc's site", "site": ["Sc", "2d", 0, 0.5, 0.5]}, "method": {"name": "DD-RSH-CAM supercell at one k-point, with the atoms held where r²SCAN left them after a search in PBEsol, and corrected for its size", "program": "VASP 6.6.1, with our DFT code for the band gap and the permittivities, and pydefect 0.10.1 for the correction", "known_error": "Four deep acceptors' levels were 0.4 to 1.2 eV deeper than measured."}, "notes": ["Only the nearest neighbours are listed, so longer bonds may be left out.", "A shallow level's depth isn't the hybrid's own, since the model takes its mass and permittivity from the study in r²SCAN."], "caution": "Some of these results are doubtful; see the notes after them.", "values": {"host_band_gap_eV": 1.8, "stable_charges": [0, -1], "transition_levels": [{"charges": "0/-1", "above_valence_band_eV": 0.01, "below_conduction_band_eV": 1.79, "kind": "shallow acceptor"}]}, "structure": {"cell": {"a": 6.524, "b": 11.458, "c": 6.487, "beta": 107.19}, "sites": [["Sc", "2a", 0, 0, 0], ["Sc", "2d", 0, 0.5, 0.5], ["Sc", "4g", 0, 0.3376, 0], ["Se", "8j", 0.2422, 0.164, 0.252], ["S", "4i", 0.2746, 0, 0.7685]], "relaxed_in": "r²SCAN", "starting_structure": "a calculated one, made by putting other elements into a structure from the Materials Project or the Crystallography Open Database and relaxing it with the learned potential PET-OMat"}, "ground_state": {"method": "r²SCAN", "program": "our DFT code", "energy_above_hull_meV_per_atom": 8, "magnetic_order": "none"}, "notes_on_the_results": {"notes": ["Charges from +1 to −1 were calculated, in a supercell of 50 atoms whose images lie 10.5 Å apart. There, at one mean-value k-point, away from Γ, VASP relaxed eleven defect structures with PBEsol, and then, with r²SCAN, the best at each charge that the defect held. A relaxation stops, often at its first step in the second functional, once it is predicted to gain under 4 meV more in the first or 8 meV in the second, and that gain is counted. One that runs out of steps may have up to 50 meV left. The size correction (after Kumagai and Oba) uses a static permittivity of 21 to 25 by axis. Of three sites it is on the one that is lowest at a charge of −1, by 0.16 and 0.17 eV in PBEsol. Its other charges were started only there, and on another site its levels may differ.", "VASP then ran DD-RSH-CAM on three of the defect's structures and on the perfect cell, with the atoms held. Those are the states that were stable in r²SCAN or might become so, and the hybrid hasn't tested any other charge. The valence-band top is the perfect cell's highest level, moved by r²SCAN's step from its k-point to the true top, and the gap of 1.8 eV is DD-RSH-CAM's by our DFT code. DD-RSH-CAM's share of exact exchange falls from 100% at short range to 12% at long range, which is the inverse of the crystal's electronic permittivity, and is half way between at 0.4 Å.", "As the Fermi level rises through the gap, the defect's charge goes from 0 to −1. (0/−1) is shallow: no deeper state of its hole was found, and a hydrogen-like model with a calculated band mass of 0.46 free-electron masses binds it by roughly 0.012 eV. No positive state was found to be stable in the gap (though the crossing (+1/−1) lies only 0.11 eV inside the valence band).", "Counting from the valence-band top, the study from r²SCAN's energies, in HSE06's gap of 1.5 eV, has (0/−1) shallow, about 0.012 eV from the valence-band top by a hydrogen-like model.", "At a charge of −1, it has 2 S at 2.61 Å and 4 Se at 2.73 Å, where Sc had 2 S at 2.59 Å and 4 Se at 2.71 Å.", "In DD-RSH-CAM some of the charge is in a band at a charge of 0, so that state is left out.", "These further numbers aren't settled. A state at a charge of 0 isn't counted, since some of the charge is in a band. If it is counted, then by DD-RSH-CAM's own states, at +1, 0 and −1, (0/−1) lies 0.09 eV above the valence-band top. The energy of so spread a hole depends on the cell. At its one k-point, the perfect crystal's highest filled level lies 0.25 eV below the valence-band top, and the hole gains up to 0.21 eV by exchange with itself.", "The remaining notes are on the crystal's structure and ground state.", "At its size, the gap in r²SCAN is typically 20 to 40% too narrow, by our tests, and can be under half the real one."]}, "run_times": {"this_property": ["Our DFT code, r²SCAN DFPT permittivity and Born charges with their ground state (10 atoms, 80 k-points, further k-points of its own for the field's response): 56 s on 16 vCPUs (AMD EPYC).", "Our DFT code, RPA@r²SCAN dielectric matrix at one q-point with its ground state (10 atoms, 3 k-points, 966 empty bands, 150 eV screening cutoff): 11 s on 16 vCPUs (AMD EPYC).", "Our DFT code, DD-RSH-CAM single point (10 atoms, 80 k-points): 1.7 min on 16 vCPUs (Intel Xeon 6975P-C).", "Our DFT code, DD-RSH-CAM's screened stand-in single point with band energies (10 atoms, 80 k-points, bands at 2 k-points): 2.4 min on 16 vCPUs (Intel Xeon).", "Our DFT code, r²SCAN single point (10 atoms, 36 k-points): 5 s on 4 vCPUs (AMD EPYC 9R45).", "Our DFT code, HSE06 single point with band energies (10 atoms, 80 k-points, bands at 2 k-points): 2.6 min on 16 vCPUs (Intel Xeon).", "Our DFT code, r²SCAN single point with band energies (10 atoms, 100 k-points, bands at 4 k-points): 13 s on 4 vCPUs (Intel Xeon 6975P-C).", "Our DFT code, r²SCAN DFPT Γ-point phonons, permittivity and Born charges with their ground state (10 atoms, 80 k-points, further k-points of its own for the field's response): 3.5 min on 4 vCPUs (Intel Xeon Gold 6455B).", "pydefect, finite-size charge corrections, 13 runs: 4 to 5 s each on 4 vCPUs, summing to 53 s.", "Its runs, timed or not, include those on the perfect crystal, and the semilocal search for the defect's structures."]}}